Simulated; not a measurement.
{"formula": "(C6H4O2)(C6I2F4)", "space_group": "P-1", "property": "band gap", "method": {"name": "HSE06, without phonons or spin–orbit coupling, but for the values that name the coupling", "program": "dft", "known_error": ""}, "notes": ["The change that spin–orbit coupling makes to the gap is from HSE06 made self-consistent with it.", "Coordinates of k are in the reciprocal axes of the conventional cell."], "structure": {"cell": {"a": 5.763, "b": 5.997, "c": 9.65, "alpha": 101, "beta": 94.25, "gamma": 99.36}, "sites": [["C", "2i", 0.0672, 0.2933, 0.4469], ["C", "2i", 0.0581, 0.835, 0.079], ["C", "2i", 0.1056, 0.6291, 0.6291], ["C", "2i", 0.1723, 0.2032, 0.007], ["C", "2i", 0.1767, 0.4217, 0.577], ["C", "2i", 0.2267, 0.0482, 0.0813], ["H", "2i", 0.2908, 0.3633, 0.0081], ["H", "2i", 0.3936, 0.0737, 0.1471], ["O", "2i", 0.1071, 0.6918, 0.1467], ["I", "2i", 0.4586, 0.3243, 0.6833], ["F", "2i", 0.131, 0.0938, 0.3905], ["F", "2i", 0.2042, 0.76, 0.7543]], "relaxed_in": "r²SCAN+rVV10", "starting_structure": "a measured one from the Crystallography Open Database"}, "values": {"band_gap_eV": 1.92, "gap_type": "indirect", "valence_top_at": "Γ", "conduction_bottom_at": "zone-boundary point k = (0, 0.5, 0)", "least_direct_gap_eV": 2.08, "least_direct_gap_at": "zone-boundary point k = (0, 0.5, 0)", "band_gap_with_spin_orbit_eV": 1.87, "least_direct_gap_with_spin_orbit_eV": 2.01}, "ground_state": {"method": "r²SCAN+rVV10", "program": "dft", "energy_above_hull_meV_per_atom": 394, "band_gap_eV": 1.08, "band_gap_with_spin_orbit_eV": 1.04, "magnetic_order": "none"}, "notes_on_the_results": {"notes": ["The remaining notes are on the crystal's structure and ground state.", "Its volume ends 9% smaller than in the measured structure from which it began. The calculation leaves out thermal and zero-point expansion."]}, "run_times": {"this_property": ["HSE06 single point with band energies (24 atoms, 60 k-points, bands at 7 k-points): 49 s on 32 vCPUs (Intel Xeon).", "HSE06 single point (24 atoms, 12 k-points): 9 s on 16 vCPUs (AMD EPYC).", "HSE06+SOC single point (24 atoms, 12 k-points): 42 s on 16 vCPUs (AMD EPYC).", "Together these used 40 vCPU-minutes."]}}